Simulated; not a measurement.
{"formula": "BiScO3", "space_group": "C2/c", "property": "core-level binding energy in X-ray photoemission", "of": {"line": "Bi 4f7/2"}, "method": {"name": "HSE06 without the valence electrons' spin–orbit coupling, with a core electron taken out of one atom in a supercell of 60 atoms, and the valence electrons relaxed (ΔSCF)", "program": "dft", "known_error": "In our tests without moments, this calculation in HSE06 put 15 measured lines of elements past Ti too low by 0.4 to 2.8 eV, so only differences between one element's crystals should be set against measurements."}, "notes": ["The hole leaves the supercell charged. The DFT code adds 0.42 eV for its periodic images, with the electrons' permittivity of 5.0 to 5.5 that it gives in r²SCAN.", "Counted from the valence band's top, an energy tells as much of that top as of the atom's charge, and a spectrum that is counted from the Fermi level would lie higher.", "The energies are the calculation's own, with no measured line to set their scale. In the supercell, the DFT code's search for a lower state of the electrons was off. Satellites, vibrations and surfaces are left out.", "The remaining notes are on the crystal's structure and ground state.", "With spin–orbit coupling a gap in r²SCAN is usually too narrow, so it needn't be nearer the real one than the gap without."], "values": {"binding_energy_from_the_valence_band_top_eV": 155.26, "counted_from": "the valence band's top"}, "structure": {"cell": {"a": 9.889, "b": 5.834, "c": 10.063, "beta": 108.47}, "sites": [["Bi", "8f", 0.1354, 0.1826, 0.6337], ["Sc", "4c", 0.25, 0.25, 0], ["Sc", "4e", 0, 0.2479, 0.25], ["O", "8f", 0.0809, 0.182, 0.082], ["O", "8f", 0.1474, 0.0317, 0.8344], ["O", "8f", 0.1602, 0.4642, 0.3673]], "relaxed_in": "r²SCAN", "starting_structure": "a calculated one from the Materials Project"}, "ground_state": {"method": "r²SCAN", "program": "dft", "energy_above_hull_meV_per_atom": 25, "magnetic_order": "none"}, "notes_on_the_results": {"notes": ["The same calculation in plain r²SCAN gives 156.98 eV. Part of that difference is the core's own, and alike in all of the element's crystals.", "The energies include +0.05 eV, by which a finer search of the k-points moves their zero in the ground state's own functional.", "The remaining notes are on the crystal's structure and ground state.", "The crystal's relaxation began in space group Cc with 20 atoms in the primitive cell, and ended within 0.03 Å of the higher symmetry of space group C2/c.", "Without spin–orbit coupling, a wide gap in r²SCAN of an oxide of Bi is typically within about 10% of the measured edge of absorption."]}, "run_times": {"this_property": ["HSE06 single point (20 atoms, 15 k-points): 19 s on 16 vCPUs (AMD EPYC).", "r²SCAN DFPT permittivity and Born charges with their ground state (20 atoms, 32 k-points, 32-point k-mesh for the density and further k-points of its own for the field's response): 78 s on 16 vCPUs (Intel Xeon).", "pydefect, image-charge correction: 2 s on 4 vCPUs (AMD EPYC).", "HSE06 ΔSCF core-level binding energy from a ground state and a spin-polarised core-hole run (60 atoms, 5 k-points): 26 min on 16 vCPUs (AMD EPYC).", "r²SCAN single point (20 atoms, 15 k-points): 10 s on 4 vCPUs (AMD EPYC).", "r²SCAN ΔSCF core-level binding energy from a ground state and a spin-polarised core-hole run (60 atoms, 5 k-points): 50 s on 16 vCPUs (AMD EPYC).", "Together these used 7.6 vCPU-hours."]}}